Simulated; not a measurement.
{"formula": "LiZnNiF6", "space_group": "P4_2nm", "property": "Bader charges", "method": {"name": "r²SCAN+U (U = 2.4 eV on Ni), with Bader's analysis of the density", "program": "our DFT code", "known_error": "In our tests on over 100 crystals, our DFT code's and VASP's mean charges of an element differed by 0.01 e in the median, and by about 0.3 e at most, in perchlorates, where our DFT code's match a calculation with all the electrons."}, "notes": ["Sites are numbered by element in the order of the structure's list, and are given only where an element's atoms differ by 0.05 e or more.", "A Bader charge is not an oxidation state: in a salt it's usually smaller, and in an alloy it also counts how the atoms share the space.", "Our own script averages the atoms' charges, and gives any maximum of the density on a bond between two like atoms of a non-metal or metalloid to those atoms.", "The remaining notes are on the crystal's structure and ground state.", "In our tests on five chlorides and bromides, the gap in r²SCAN with a U was up to 1.5 eV too narrow. We have tested no fluoride, whose gap may be several eV too narrow.", "r²SCAN+U can choose the wrong magnetic order, or give one to a crystal that really has none."], "caution": "The crystal's structure or ground state is in some doubt; see the notes after the results.", "values": {"mean_charges_e": {"Li": 0.92, "Zn": 1.56, "Ni": 1.75, "F": -0.71}, "charges_of_unlike_sites_e": {"F1": -0.73, "F2": -0.73, "F3": -0.66}, "mean_basin_volumes_Å3": {"Li": 2.9, "Zn": 8.4, "Ni": 7.1, "F": 12.6}}, "structure": {"cell": {"a": 4.53, "c": 9.17}, "sites": [["Li", "2a", 0, 0, 0], ["Zn", "2a", 0, 0, 0.3419], ["Ni", "2a", 0, 0, 0.6722], ["F", "4c", 0.1972, 0.1972, 0.5144], ["F", "4c", 0.1958, 0.1958, 0.8307], ["F", "4c", 0.2192, 0.2192, 0.1734]], "relaxed_in": "r²SCAN+U (U = 2.4 eV on Ni)", "starting_structure": "a calculated one from the Alexandria database"}, "ground_state": {"method": "r²SCAN+U", "program": "our DFT code", "energy_above_hull_meV_per_atom": 17, "magnetic_order": "ferromagnetic", "kind_of_order_is_decided_in_this_method": false}, "notes_on_the_results": {"notes": ["The remaining notes are on the crystal's structure and ground state.", "The magnetic order is undecided, since the lowest states are too close to rank with confidence."]}, "run_times": {"this_property": ["Our DFT code, r²SCAN+U single point with Bader charges (18 atoms, 196 k-points, spin-polarised): 1.7 min on 4 vCPUs (Intel Xeon)."]}}